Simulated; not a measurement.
{"series": "Capture at the levels of Ge_Al–La_Al in α-Al₂O₃", "what_changes": "the charge", "about": "These values are gathered from the members' own records, and the series may have further members that aren't given here. A pair of members is compared in the methods that have both. The methods disagree on it if two put it in opposite orders, each by more than any stated margin, and it's otherwise too close to tell if one is within that margin. Signs are counted likewise. A percentage is null where the mean size is within the margin. Agreement between methods doesn't show that they're right.", "quantities": [{"quantity": "the level above the valence band, in eV", "methods_and_checks": ["DFT, in supercells of 120 to 224 sites, with the screened hybrid HSE06, r²SCAN with 1/ε∞ of exact exchange (DD-r²SCAN), the middle-range hybrid HISS and plain r²SCAN. Each has its own band edges and its own curves, along the line between the two charges' minima. A small v is a vacancy. HSE06's levels passed their lab check, missing 55 measured ones, mostly in Si, Ge and GaN, by 0.13 eV on average (10% of the gap), while HISS's and r²SCAN's failed it. HSE06's differences within a host missed by 0.14 eV, nearly their own mean size, its only three in oxides were about 0.4 eV too shallow, and no gate oxide or silicon nitride was checked."], "members": [{"member": "(+3/+2)", "note": "Its own record has further notes. It's outside the gap in r²SCAN.", "HSE06": 0.08, "DD-r²SCAN": 1.1, "HISS": 0.55, "r²SCAN": -0.49}, {"member": "(+2/+1)", "note": "Its own record has further notes. It's outside the gap in r²SCAN.", "HSE06": 0.47, "DD-r²SCAN": 1.45, "HISS": 0.91, "r²SCAN": -0.08}, {"member": "(+1/0)", "note": "0 is never the stable charge. Its own record has further notes.", "HSE06": 6.18, "DD-r²SCAN": 7.41, "HISS": 7.0, "r²SCAN": 5.33}, {"member": "(0/-1)", "note": "0 is never the stable charge.", "HSE06": 5.11, "DD-r²SCAN": 6.32, "HISS": 5.78, "r²SCAN": 4.36}, {"member": "(-2/-3)", "note": "-2 is never the stable charge.", "HSE06": 7.32, "DD-r²SCAN": 8.43, "HISS": 7.98, "r²SCAN": 6.59}], "agreement": {"margin": 0.03, "all methods": {"on_each_pair's_order": {"agree": 10, "disagree": 0}}, "DD-r²SCAN against HSE06": {"on_each_member's_sign": {"agree": 5, "disagree": 0}, "on_each_pair's_order": {"agree": 10, "disagree": 0}, "mean_difference": 1.11, "mean_absolute_difference_as_percent_of_the_mean_size": 29.0, "mean_absolute_difference_in_changes_between_members_as_percent_of_their_mean_size": 3.4}, "HISS against HSE06": {"on_each_member's_sign": {"agree": 5, "disagree": 0}, "on_each_pair's_order": {"agree": 10, "disagree": 0}, "mean_difference": 0.612, "mean_absolute_difference_as_percent_of_the_mean_size": 16.0, "mean_absolute_difference_in_changes_between_members_as_percent_of_their_mean_size": 4.8}, "r²SCAN against HSE06": {"on_each_pair's_order": {"agree": 10, "disagree": 0}, "mean_difference": -0.69, "mean_absolute_difference_as_percent_of_the_mean_size": 18.0, "mean_absolute_difference_in_changes_between_members_as_percent_of_their_mean_size": 3.9}}}, {"quantity": "the mean of the two charges' relaxation energies, in eV", "methods_and_checks": ["DFT, in supercells of 120 to 224 sites, with the screened hybrid HSE06, r²SCAN with 1/ε∞ of exact exchange (DD-r²SCAN), the middle-range hybrid HISS and plain r²SCAN. Each has its own band edges and its own curves, along the line between the two charges' minima. A small v is a vacancy. These missed their lab check: 20 in HSE06, mostly in GaN, were too large by 0.17 eV on average (53% of their mean), as an offset and not a factor, though changes within a host were good to 28%."], "members": [{"member": "(+3/+2)", "note": "Its own record has further notes. HSE06's and r²SCAN's rest on an extended curve.", "HSE06": 1.42, "DD-r²SCAN": 1.69, "HISS": 1.66, "r²SCAN": 0.58}, {"member": "(+2/+1)", "note": "Its own record has further notes. r²SCAN's rests on an extended curve.", "HSE06": 1.34, "DD-r²SCAN": 1.67, "HISS": 1.65, "r²SCAN": 0.73}, {"member": "(+1/0)", "note": "0 is never the stable charge. Its own record has further notes. HSE06's and r²SCAN's rest on an extended curve.", "HSE06": 1.98, "DD-r²SCAN": 2.2, "HISS": 2.19, "r²SCAN": 1.89}, {"member": "(0/-1)", "note": "0 is never the stable charge.", "HSE06": 1.72, "DD-r²SCAN": 1.85, "HISS": 1.88, "r²SCAN": 1.65}, {"member": "(-2/-3)", "note": "-2 is never the stable charge.", "HSE06": 1.52, "DD-r²SCAN": 1.66, "HISS": 1.67, "r²SCAN": 1.48}], "agreement": {"margin": 0.03, "all methods": {"on_each_member's_sign": {"agree": 5, "disagree": 0}, "on_each_pair's_order": {"agree": 7}}, "DD-r²SCAN against HSE06": {"on_each_member's_sign": {"agree": 5, "disagree": 0}, "on_each_pair's_order": {"agree": 7, "disagree": 0}, "mean_difference": 0.218, "mean_absolute_difference_as_percent_of_the_mean_size": 13.7, "mean_absolute_difference_in_changes_between_members_as_percent_of_their_mean_size": 33.5}, "HISS against HSE06": {"on_each_member's_sign": {"agree": 5, "disagree": 0}, "on_each_pair's_order": {"agree": 7, "disagree": 0}, "mean_difference": 0.214, "mean_absolute_difference_as_percent_of_the_mean_size": 13.4, "mean_absolute_difference_in_changes_between_members_as_percent_of_their_mean_size": 25.3}, "r²SCAN against HSE06": {"on_each_member's_sign": {"agree": 5, "disagree": 0}, "on_each_pair's_order": {"agree": 9}, "mean_difference": -0.33, "mean_absolute_difference_as_percent_of_the_mean_size": 20.7, "mean_absolute_difference_in_changes_between_members_as_percent_of_their_mean_size": 135.4}}}, {"quantity": "the classical barrier to capturing an electron, in eV, where the level is in the gap and the curves give one under 2.5", "methods_and_checks": ["DFT, in supercells of 120 to 224 sites, with the screened hybrid HSE06, r²SCAN with 1/ε∞ of exact exchange (DD-r²SCAN), the middle-range hybrid HISS and plain r²SCAN. Each has its own band edges and its own curves, along the line between the two charges' minima. A small v is a vacancy. These missed their lab check: half of 16 in HSE06 were 0.12 to 2.3 eV where the measured activation energy is under 0.09, so a high one doesn't show that the real capture is slow."], "members": [{"member": "(+3/+2)", "note": "Its own record has further notes. HSE06's is over 2.5."}, {"member": "(+2/+1)", "note": "Its own record has further notes. HSE06's is over 2.5."}, {"member": "(+1/0)", "note": "0 is never the stable charge. Its own record has further notes. HSE06's, DD-r²SCAN's, HISS's and r²SCAN's rest on an extended curve.", "HSE06": 0.0, "DD-r²SCAN": 0.05, "HISS": 0.01, "r²SCAN": 0.0}, {"member": "(0/-1)", "note": "0 is never the stable charge."}, {"member": "(-2/-3)", "note": "-2 is never the stable charge.", "DD-r²SCAN": 0.0, "HISS": 0.01}]}, {"quantity": "the classical barrier to capturing a hole, in eV, where the level is in the gap and the curves give one under 2.5", "methods_and_checks": ["DFT, in supercells of 120 to 224 sites, with the screened hybrid HSE06, r²SCAN with 1/ε∞ of exact exchange (DD-r²SCAN), the middle-range hybrid HISS and plain r²SCAN. Each has its own band edges and its own curves, along the line between the two charges' minima. A small v is a vacancy. These missed their lab check: half of 16 in HSE06 were 0.12 to 2.3 eV where the measured activation energy is under 0.09, so a high one doesn't show that the real capture is slow."], "members": [{"member": "(+3/+2)", "note": "Its own record has further notes. HSE06's and DD-r²SCAN's rest on an extended curve.", "DD-r²SCAN": 0.05}, {"member": "(+2/+1)", "note": "Its own record has further notes. HSE06's, DD-r²SCAN's and HISS's rest on an extended curve.", "DD-r²SCAN": 0.0, "HISS": 0.07}, {"member": "(+1/0)", "note": "0 is never the stable charge. Its own record has further notes. HSE06's is over 2.5."}, {"member": "(0/-1)", "note": "0 is never the stable charge."}, {"member": "(-2/-3)", "note": "-2 is never the stable charge. HSE06's is over 2.5."}]}]}